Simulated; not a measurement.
{"formula": "C6H6ClN3", "space_group": "P2_1/c", "property": "spin–orbit splittings at the band edges", "method": {"name": "r²SCAN with spin–orbit coupling", "program": "dft", "known_error": "In our tests on 11 semiconductors with no atom heavier than tellurium, r²SCAN's split-off energies were typically 5% under the measured ones (in Carrier and Wei, arXiv:cond-mat/0403409), while its gaps are usually too narrow, and its spin splittings have had only one test against measurement (Sakano et al., arXiv:1205.3005)."}, "notes": ["The bands, and so the gap, were made self-consistent with spin–orbit coupling, with no atom moved.", "The crystal has an inversion, which with time reversal keeps every level twofold, so no band's spins are split.", "Coordinates of k are in the reciprocal axes of the conventional cell.", "The remaining notes are on the crystal's structure and ground state.", "In a crystal of molecules, the gap in r²SCAN+rVV10 was typically 35 to 45% narrower than by G₀W₀ in our tests."], "structure": {"cell": {"a": 3.891, "b": 11.71, "c": 14.81, "beta": 95.76}, "sites": [["C", "4e", 0.0659, 0.1891, 0.0175], ["C", "4e", 0.0937, 0.1415, 0.6105], ["C", "4e", 0.0849, 0.6313, 0.4169], ["C", "4e", 0.1563, 0.1941, 0.5306], ["C", "4e", 0.1531, 0.6885, 0.3364], ["C", "4e", 0.2969, 0.1315, 0.4614], ["H", "4e", 0.1157, 0.1483, 0.9545], ["H", "4e", 0.1184, 0.6581, 0.7681], ["H", "4e", 0.16, 0.0536, 0.6262], ["H", "4e", 0.1595, 0.5426, 0.424], ["H", "4e", 0.3648, 0.6858, 0.2164], ["H", "4e", 0.3946, 0.5575, 0.2794], ["N", "4e", 0.0557, 0.7001, 0.8264], ["N", "4e", 0.3066, 0.6397, 0.2708], ["N", "4e", 0.4052, 0.0805, 0.4035], ["Cl", "4e", 0.4365, 0.6106, 0.6707]], "relaxed_in": "r²SCAN+rVV10", "starting_structure": "a measured one from the Crystallography Open Database"}, "values": {"r²SCAN_gap_without_the_coupling_eV": 3.06, "r²SCAN_gap_with_the_coupling_eV": 3.06, "valence_top_at": "zone-boundary point k = (0.5, 0, 0)", "conduction_bottom_at": "Γ", "valence_spin_splitting_meV": 0, "valence_spin_splitting_coefficient_α_eV_Å": 0, "conduction_spin_splitting_meV": 0, "conduction_spin_splitting_coefficient_α_eV_Å": 0}, "ground_state": {"method": "r²SCAN+rVV10", "program": "dft", "energy_above_hull_meV_per_atom": 217, "magnetic_order": "none"}, "notes_on_the_results": {"notes": ["Without the coupling, neither edge is a threefold level that lies clear of the other bands, so no split-off energy is given.", "The remaining notes are on the crystal's structure and ground state.", "Its volume ends 6% smaller than in the measured structure from which it began. The calculation leaves out thermal and zero-point expansion."]}, "run_times": {"this_property": ["r²SCAN single point, 2 runs (64 atoms): 11 s (20 k-points) and 36 s (64 k-points) on 16 vCPUs (Intel Xeon).", "r²SCAN single point with band energies, 3 runs (64 atoms, 20 k-points): from 11 s (bands at 10 k-points) to 32 s (bands at 68 k-points) on 16 vCPUs, summing to 55 s.", "r²SCAN+SOC single point with band energies (64 atoms, 20 k-points, with a search for the band edges over many further k-points): 22 s on 16 vCPUs (AMD EPYC).", "Together these used 33 vCPU-minutes."]}}